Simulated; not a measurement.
{"what": "The least recoil energy that knocks I off a surface, as in sputtering and in the ion step of plasma atomic layer etching", "surface": "Si(100)-(2×1), with one H on each dimer atom, then modified (H replaced by I: 6 in the cell, or 5.1 per nm²)", "kick": "It's given to the I atom, along the outward normal.", "series": "Other records change the material, its ending, the modifier, its coverage, the kicked atoms or the angle.", "method": "Born–Oppenheimer molecular dynamics in plane-wave PAW DFT, with r²SCAN in VASP, a cutoff of 400 eV and no dipole correction. It has a shifted 2×2 mesh, Gaussian smearing of 0.08 eV, whose free energy it follows, and the PAW files H, I and Si.", "search": "The kicked atoms are given one common velocity, and the rest start still, at 0 K. Velocity Verlet moves them on VASP's forces, with no thermostat and a time step that keeps each move under about 0.1 Å. As bonds stretch, the electrons are solved again from spin-polarised starts, and a lower state is taken. A trial near the threshold then goes back to about where that state became the lower. The energy that it still gains is added to the outward motion of the kicked atoms and their ligands. A trial ends once the leading atom has turned back, or has come clear, with whatever it carries, by 2.5 Å more than the covalent radii's sum and at least 4 Å, or by 0.8 Å less once it's over the whole slab and pulled by under 0.2 eV/Å. One that does neither in 1.6 ps or 700 steps, or that nears the slab's next image, counts as not leaving. One that is clear counts as leaving if it has energy to spare. That is its kinetic energy along the normal, less the binding that remains and the numerical drift of the total energy, of which a hot molecule, or one with atoms that weren't kicked, is charged only its rise's share. The binding comes from the slab and the fragment calculated apart, each neutral and as it stands. Kicks are tried until one that takes it off and one that doesn't lie within 6%. That assumes that a stronger kick never does less, which can fail where the atom runs into others or can take them with it. Where that seemed likely, a weaker kick was tried too.", "limits": "This is one site and one direction, and counts only the first flight. What leaves is taken to be neutral, and the electrons stay in their lowest state that was found. Their total spin is free to change, which a real flight may be too quick for, and would then cost more. There are no vibrations, which would spread the threshold, and no spin–orbit coupling, which would lower it for a heavy open-shell atom. It isn't the ion energy at which sputtering begins, since an ion passes on only part of its energy, and that has to be turned outwards.", "check_against_measurements": "Three thresholds in r²SCAN were checked against electron-beam damage. A threshold's largest part is the energy to free an atom, which was checked by 24 elements' cohesive energies, without zero-point or spin–orbit terms. In r²SCAN those are a mean of 0.36 eV (6%) off, and the differences between elements 0.51 eV (25%), of which 94% have the right sign. The three thresholds meet the marks that were set beforehand, but those differences miss theirs, of 20%, so a comparison between elemental solids is rough. Its bonds to other elements weren't checked.", "slab": "H₁₈I₆Si₅₆, over 118 Å². The slab was cut from the bulk crystal, with 7 atomic layers and an H-capped back. The lowest 2 layers and their H are held. Of the surface before its modification: This is the flat monohydride, whereas a wafer that was last cleaned in HF is rougher and richer in H. The modified layer is the lowest, in r²SCAN+rVV10 in our DFT code, of those that learned potentials proposed after 5,912 trial structures. A plasma leaves a layer that is less ordered, and often thicker. Its lattice is r²SCAN+rVV10's, from our DFT code. Its free atoms were relaxed in r²SCAN in VASP, to a largest force of 0.02 eV/Å.", "threshold_in_r²SCAN": {"eV": 4.0, "between_eV": [3.92, 4.136], "found": "where the spare energy vanishes, by interpolation", "the_I_leaves_just_above_it_as": "I", "ratio_to_the_frozen_removal_energy": 1.38}, "the_kicked_atoms": {"about": "In r²SCAN, before the kick. Bonds are judged by distance, up to 1.25 times the covalent radii's sum, but none is counted between a compound's cations, and only one for an H on a non-metal. Bader's charges scatter by about 0.1 e between like atoms, and divide a bond between the host's own atoms unreliably.", "kicked_mass_Da": 126.9, "depth_of_the_I_under_the_highest_atom_Å": 0.0, "bonds_to_the_rest_Å": {"I–Si": [2.45]}, "Bader_charges_e": {"the_kicked_I": -0.5, "mean_of_the_atoms_that_hold_it": {"Si": 0.51}}, "the_slab's_gap_on_these_k_points_eV": 1.59}, "frozen_removal_energy": {"about": "The energy to take the kicked atoms far away with every atom frozen, theirs and the slab's, as single points on the r²SCAN structure. The slab and the free atoms are each neutral, and each the lowest that a few starting spins led to. The other methods start from r²SCAN's electronic states, and only rVV10 has long-range dispersion. Nothing relaxes, so it's more than a desorption energy.", "eV": {"r²SCAN": 2.9, "r²SCAN+rVV10": 3.11, "PBEsol": 3.18, "RPBE": 2.48, "HSE06": 2.88}, "the_methods": "agree that it costs energy", "spread_eV": 0.7, "spread_%_of_r²SCAN's": 24.1, "moments_in_r²SCAN_μB": {"free I": 1, "the slab that is left": 1.0}}, "trials_in_r²SCAN": [{"kick_eV": 3.92, "outcome": "I comes clear, but would fall back", "after_fs": 199, "steps_calculated": 91, "highest_rise_Å": 2.57, "kinetic_energy_along_the_normal_eV": 0.26, "binding_that_remains_eV": 0.31, "spare_eV": -0.09, "gained_by_changes_of_spin_state_eV": 0.03, "drift_of_the_total_energy_%_of_the_kick": 0.8}, {"kick_eV": 4.136, "outcome": "I leaves", "after_fs": 183, "steps_calculated": 84, "highest_rise_Å": 2.67, "kinetic_energy_along_the_normal_eV": 0.46, "binding_that_remains_eV": 0.28, "spare_eV": 0.15, "gained_by_changes_of_spin_state_eV": 0.03, "drift_of_the_total_energy_%_of_the_kick": 0.8}, {"kick_eV": 4.364, "outcome": "I leaves", "after_fs": 170, "steps_calculated": 78, "highest_rise_Å": 2.73, "kinetic_energy_along_the_normal_eV": 0.7, "binding_that_remains_eV": 0.26, "spare_eV": 0.41, "gained_by_changes_of_spin_state_eV": 0.03, "drift_of_the_total_energy_%_of_the_kick": 0.7}], "the_slowest_flight_that_left": {"about": "In r²SCAN, after the kick of 4.136 eV. The rise, the kinetic energy and the pull are along the normal, for the centre of mass of the kicked atoms with any ligands that hung on them, less any that have broken away. Their moment is that within the PAW spheres, which hold only part of it.", "columns": ["fs", "rise_Å", "kinetic_energy_eV", "the_cell's_potential_energy_eV", "pull_back_eV_per_Å", "moment_μB"], "rows": [[22.79, 0.55, 3.38, 0.66, 1.94, 0.0], [44.79, 1.01, 2.47, 1.4, 1.98, 0.0], [73.39, 1.51, 1.52, 2.33, 1.78, 0.0], [112.99, 2.01, 0.75, 3.15, 1.19, 0.0], [165.79, 2.52, 0.5, 2.97, 0.28, 0.42]], "hardest_pull_eV_per_Å": 2.0, "at_a_rise_of_Å": 0.79, "as_I_comes_clear": {"angle_from_the_normal_deg": 17, "kinetic_energy_of_its_sideways_motion_eV": 0.04, "kinetic_energy_of_the_slab_eV": 0.67, "largest_move_of_an_atom_of_the_slab_Å": 0.33}}, "least_energy_of_a_particle_that_could_give_the_kick": {"about": "By the kinematics of one elastic head-on collision, from the r²SCAN threshold. They hold only for one direct hit from behind the atom, as by an electron that has crossed a thin foil, and aren't thresholds for a plasma's ions.", "an_ion_eV": {"He": 33.7, "Ne": 8.45, "Ar": 5.49, "Kr": 4.18, "Xe": 4.0}, "an_electron_keV": 194.0}, "tests_of_the_method": {"The frozen removal energy in r²SCAN on a Γ-centred 3×3 mesh": {"eV": 2.9, "difference_eV": 0.0, "difference_%": 0.0}}, "structure": {"about": "In Å, with atoms counted from 0.", "cell": [[10.872, 0.0, 0.0], [0.0, 10.872, 0.0], [0.0, 0.0, 25.3]], "symbols": ["Si", "Si", "Si", "Si", "Si", "Si", "Si", "Si", "Si", "Si", "Si", "Si", "Si", "Si", "Si", "Si", "H", "H", "H", "H", "H", "H", "H", "H", "H", "H", "H", "H", "H", "H", "H", "H", "Si", "Si", "Si", "Si", "Si", "Si", "Si", "Si", "Si", "Si", "Si", "Si", "Si", "Si", "Si", "Si", "Si", "Si", "Si", "Si", "Si", "Si", "Si", "Si", "Si", "Si", "Si", "Si", "Si", "Si", "Si", "Si", "Si", "Si", "Si", "Si", "Si", "Si", "Si", "Si", "I", "I", "I", "H", "I", "H", "I", "I"], "positions": [[5.436, 5.436, 2.928], [8.154, 8.154, 2.928], [5.436, 0.0, 2.928], [8.154, 2.718, 2.928], [0.0, 5.436, 2.928], [2.718, 8.154, 2.928], [0.0, 0.0, 2.928], [2.718, 2.718, 2.928], [9.513, 6.795, 4.287], [1.359, 9.513, 4.287], [9.513, 1.359, 4.287], [1.359, 4.077, 4.287], [4.077, 6.795, 4.287], [6.795, 9.513, 4.287], [4.077, 1.359, 4.287], [6.795, 4.077, 4.287], [4.63, 4.63, 2.006], [6.242, 6.242, 2.006], [7.348, 7.348, 2.006], [8.959, 8.959, 2.006], [4.632, 10.068, 2.0], [6.239, 0.804, 2.0], [7.35, 1.914, 2.0], [8.957, 3.522, 2.0], [0.804, 6.239, 2.0], [10.068, 4.632, 2.0], [3.522, 8.957, 2.0], [1.914, 7.35, 2.0], [0.806, 0.806, 2.006], [10.066, 10.066, 2.006], [1.912, 1.912, 2.006], [3.524, 3.524, 2.006], [8.18, 5.406, 5.64], [0.021, 8.131, 5.641], [8.127, 0.03, 5.64], [10.847, 2.741, 5.646], [2.701, 5.45, 5.645], [5.414, 8.177, 5.64], [2.735, 10.857, 5.645], [5.46, 2.695, 5.647], [1.353, 6.781, 7.071], [4.083, 9.526, 7.071], [1.353, 1.365, 6.932], [4.083, 4.072, 6.932], [6.8, 6.789, 6.906], [9.507, 9.52, 6.906], [6.803, 1.371, 7.091], [9.504, 4.065, 7.091], [-0.012, 5.424, 8.479], [2.718, 8.154, 8.436], [-0.022, 0.006, 8.239], [2.717, 2.719, 8.261], [5.457, 5.432, 8.239], [8.153, 8.154, 8.212], [5.447, 0.013, 8.479], [8.154, 2.718, 8.524], [4.156, 6.747, 9.671], [6.868, 9.433, 9.7], [4.024, 1.436, 9.745], [6.726, 4.164, 9.778], [9.439, 6.875, 9.699], [1.279, 9.561, 9.671], [9.58, 1.273, 9.779], [1.411, 4.001, 9.746], [3.198, 4.997, 10.9], [5.903, 7.684, 10.928], [2.238, 0.438, 10.899], [4.894, 3.268, 10.967], [7.629, 6.018, 10.941], [10.405, 8.624, 10.928], [8.679, 10.289, 10.942], [0.542, 2.168, 10.968], [8.006, 10.529, 13.301], [5.392, 2.793, 13.318], [2.831, -0.472, 13.107], [5.529, 8.049, 12.318], [8.305, 5.775, 13.299], [10.78, 8.257, 12.316], [2.609, 5.905, 13.11], [0.047, 2.641, 13.32]], "held_atoms": [0, 1, 2, 3, 4, 5, 6, 7, 8, 9, 10, 11, 12, 13, 14, 15, 16, 17, 18, 19, 20, 21, 22, 23, 24, 25, 26, 27, 28, 29, 30, 31], "kicked_atoms": [73], "direction_of_the_kick": [0, 0, 1], "moves_of_over_0.2_Å_by_the_end_of_the_trial_at_4.136_eV": {"Si 64": [-0.04, 0.03, 0.25], "I 73": [-0.26, 0.23, 2.67], "I 78": [-0.13, 0.15, 0.26]}}, "run_times": ["r²SCAN relaxation in VASP (80 atoms): 256 s on 32 vCPUs (Intel Xeon).", "single point in VASP (r²SCAN), 7 runs (79 to 80 atoms): 69 to 684 s each on 32 vCPUs (AMD EPYC, Intel Xeon).", "single points of a free atom or molecule in VASP, in several spin states (r²SCAN) (1 atoms): 58 s on 16 vCPUs (Intel Xeon).", "a leg of a r²SCAN trajectory in VASP, 5 runs (80 atoms): 610 to 4,609 s each on 32 vCPUs (AMD EPYC, Intel Xeon).", "single points in VASP (r²SCAN, r²SCAN+rVV10, PBEsol, RPBE), 2 runs (79 to 80 atoms): 157 to 260 s each on 32 vCPUs (AMD EPYC).", "single points of a free atom or molecule in VASP, in several spin states (r²SCAN, r²SCAN+rVV10, PBEsol, RPBE) (1 atoms): 73 s on 16 vCPUs (AMD EPYC).", "r²SCAN single point in VASP, with Bader's charges by critic2 (80 atoms): 119 s on 32 vCPUs (AMD EPYC).", "single points in VASP (r²SCAN, HSE06), 2 runs (79 to 80 atoms): 512 to 1,370 s each on 32 vCPUs (Intel Xeon).", "single points of a free atom or molecule in VASP, in several spin states (r²SCAN, HSE06) (1 atoms): 51 s on 16 vCPUs (AMD EPYC)."]}